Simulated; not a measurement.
{"formula": "Ra2ScO3F", "space_group": "I4mm", "property": "refractive index and optical absorption", "method": {"name": "r²SCAN by independent particles, moved to HSE06's gap, without excitons, local fields, phonons or spin–orbit coupling", "program": "dft", "known_error": "In our tests on 54 crystals with direct gaps over 1.2 eV, it missed the refractive index measured below the gap by 3% on average, while Abbe numbers were about a quarter too high, and absorption near the edge was often only half the measured."}, "notes": ["Coordinates of k are in the reciprocal axes of the conventional cell.", "The remaining notes are on the crystal's structure and ground state.", "Nearly all the compounds of Ra from which the hull is built are copies of like elements' compounds, so a missing competing phase is likelier than usual.", "The gap in r²SCAN is typically 20 to 30% too narrow, by our tests."], "caution": "Some of these results are doubtful; see the notes after them.", "structure": {"cell": {"a": 4.2, "c": 14.019}, "sites": [["Ra", "2a", 0, 0, 0], ["Ra", "2a", 0, 0, 0.2754], ["Sc", "2a", 0, 0, 0.6268], ["O", "2a", 0, 0, 0.4834], ["O", "4b", 0, 0.5, 0.1454], ["F", "2a", 0, 0, 0.8005]], "relaxed_in": "r²SCAN", "starting_structure": "a calculated one, made by putting other elements into a structure from the Materials Project or the Crystallography Open Database, with its cell estimated from like compounds, by learned potentials and a fit to DFT's volumes"}, "values": {"refractive_index_at_long_wavelengths": 1.91, "electronic_permittivity": 3.65, "refractive_index_at_589_nm": 1.94, "refractive_index_at_589_nm_by_polarisation": {"across c": 1.94, "along c": 1.95}, "birefringence_at_long_wavelengths": 0.007, "birefringence_at_589_nm": 0.007, "abbe_number": 39, "onset_of_direct_absorption_at_1_per_μm_eV": 5.26, "onset_above_band_gap_eV": 0.36, "onset_of_direct_absorption_at_10_per_μm_eV": 5.77, "direct_absorption_at_589_nm_per_μm": 0, "efficiency_of_an_ideal_solar_cell_0.5_μm_thick_by_direct_absorption_percent": 0.0}, "ground_state": {"method": "r²SCAN", "program": "dft", "energy_above_hull_meV_per_atom": 0, "magnetic_order": "none"}, "notes_on_the_results": {"notes": ["Every transition is moved up by 0.89 eV, which makes the least direct gap 5.12 eV, as in HSE06. The band gap in HSE06 is 4.90 eV, and without phonons nothing is absorbed between the two.", "The transition across r²SCAN's least direct gap, at the zone-boundary point k = (0, 0, 1), is forbidden or nearly so: its Kane energy 2|p|²/m is under 0.01 eV. The first transition at that point whose mean Kane energy is 1 eV or more lies 0.52 eV higher.", "Some polarisation reaches 1 per μm at 5.22 eV, and at 5.60 eV all of them do, a spread of 0.38 eV. By axis, it is first reached at 5.22 eV across c and 5.60 eV along c.", "Up to 12 eV, the mean ε₂, smoothed by 0.1 eV, has peaks of 4.8 at 6.9 eV, 4.2 at 7.7 eV and 4.5 at 10.0 eV.", "Spin–orbit coupling, which is left out, narrows the least direct gap by 0.08 eV, and may move the onsets by as much.", "The onsets share the error of HSE06's gap. In our tests on crystals other than halides to which it gave 4 to 6 eV, HSE06 missed 14 measured band gaps by 0.4 eV on average, nearly always too narrow, and 28 edges of absorption by as much, either way."]}, "run_times": {"this_property": ["HSE06 single point with band energies (7 atoms, 75 k-points, bands at 3 k-points): 21 s on 16 vCPUs (Intel Xeon).", "r²SCAN single point with independent-particle optics, 2 runs (7 atoms, 147 k-points): 17 s (1 k-point for the optics, 30 empty bands) and 97 s (41 empty bands, k·p interpolation between the k-points) on 4 vCPUs (Intel Xeon).", "Together these used 13 vCPU-minutes."]}}